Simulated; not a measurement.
{"formula": "CsCrMoF6", "space_group": "C2/c", "property": "orbital make-up of the electronic states", "method": {"name": "r²SCAN+U (U = 1 eV on Cr and 2.7 eV on Mo), with Löwdin's projections of the states", "program": "our DFT code", "known_error": "In our tests on eleven compounds of Cr to Ni, VASP's U, which acts on other orbitals than our DFT code's, gave the d states 1 to 9 points more of the valence edge, in one made the lowest empty state another band's, and moved the d states' centre up by up to 0.4 eV and the anion's p down by up to 0.6 in the five where those were compared, while another choice of orbitals often changes a share by 10 to 60% of itself."}, "notes": ["Our DFT code projects the states on free atoms' orbitals, made orthogonal by Löwdin's method, and our own script averages over energy, so counts and shares are approximate.", "A shell's centre is the mean energy of the middle 80% of its filled states, over all its element's atoms, and its marks are the means around their 10% and 90% points. Its count includes its share of the bonds, so a formally empty shell has one too.", "What a shell has below the lowest energy that is counted, as in the 2s bands of N, O and F, is left out, so its count can be short.", "Energies are from the valence-band top, and states are counted down to −12 eV, or −17 for Cs 5p. A shell may have gaps between its marks, so its centre is a mean and needn't be a level. Weight in a distant band can pull a mark far out, and the centre too.", "The U lowers the filled states of the shell that it acts on and raises the empty ones, so these figures depend on its size.", "The shares of the highest filled and the lowest empty state are means over any states that are degenerate with them. Those within 0.3 eV can differ, since a flatter band nearby can outweigh that state.", "The rest of the states lies in shells that aren't named, such as most elements' outer s, or in no orbital, as between the atoms. Most metals' empty p shells aren't projected on, so their neighbours' counts and shares take in part of that weight.", "The empty d shell of Cs isn't projected on, so the other atoms' shares take in part of that weight.", "These states are calculated without spin–orbit coupling, which would split Cs 5p.", "The remaining notes are on the crystal's structure and ground state.", "The gap in r²SCAN+U may be too narrow, but a U on Mo or W can also open a gap in a crystal that is really a metal.", "r²SCAN+U can choose the wrong magnetic order, or give one to a crystal that really has none.", "With a U, an order of the d orbitals can distort a crystal far more than it really does."], "caution": "The crystal's structure or ground state is in some doubt; see the notes after the results.", "values": {"filled_shells": {"Cs 5p": {"electrons_per_atom": 6.0, "centre_eV": -8.36, "lower_mark_eV": -8.6, "upper_mark_eV": -6.7}, "Cr 3d": {"electrons_per_atom": 4.3, "centre_eV": -1.63, "lower_mark_eV": -6.4, "upper_mark_eV": 0.0}, "Mo 4d": {"electrons_per_atom": 3.8, "centre_eV": -4.03, "lower_mark_eV": -7.4, "upper_mark_eV": -1.6}, "F 2p": {"electrons_per_atom": 5.7, "centre_eV": -5.96, "lower_mark_eV": -7.3, "upper_mark_eV": -4.6}}, "shares_within_0.3_eV_of_the_valence_band_top_percent": {"Cr 3d": 81, "F 2p": 13, "Mo 4d": 1, "the rest": 6}, "shares_within_0.3_eV_of_the_conduction_band_bottom_percent": {"Cr 3d": 78, "F 2p": 12, "Mo 4d": 3, "the rest": 7}, "shares_of_the_highest_filled_state_percent": {"Cr 3d": 80, "F 2p": 13, "Mo 4d": 1, "the rest": 6}, "shares_of_the_lowest_empty_state_percent": {"Cr 3d": 76, "F 2p": 11, "Mo 4d": 6, "the rest": 7}}, "structure": {"cell": {"a": 5.807, "b": 9.481, "c": 12.949, "beta": 91.64}, "sites": [["Cs", "4a", 0, 0, 0], ["Cr", "4e", 0, 0.3184, 0.25], ["Mo", "4e", 0, 0.652, 0.25], ["F", "8f", 0.1286, 0.4786, 0.3357], ["F", "8f", 0.1574, 0.2044, 0.8443], ["F", "8f", 0.1878, 0.1696, 0.3255]], "relaxed_in": "r²SCAN+U (U = 1 eV on Cr and 2.7 eV on Mo)", "starting_structure": "a calculated one from the Alexandria database"}, "ground_state": {"method": "r²SCAN+U", "program": "our DFT code", "energy_above_hull_meV_per_atom": 96, "magnetic_order": "antiferromagnetic"}, "notes_on_the_results": {"notes": ["The highest energy at which Cs 5p holds most of the states is −8.34 eV, and the next band begins 0.65 eV above that.", "The remaining notes are on the crystal's structure and ground state.", "The crystal's relaxation began in space group P-31c with 18 atoms in the primitive cell, and didn't keep that symmetry.", "The lowest calculated mixture of competing phases rests on the fitted energy of Mo, with which that metal's compounds are usually off by 0.1 eV for each of its atoms, and seldom by over 0.3. Alloys and other metal-rich compounds of Mo are left out in r²SCAN+U, and one of them might lower the mixture.", "The electrons with a U may settle in several states, and this is the lowest that a search found in this cell."]}, "run_times": {"this_property": ["Our DFT code, r²SCAN+U single point with density of states (36 atoms, 45 k-points, 300-point k-mesh for the density of states, spin-polarised): 10 min on 16 vCPUs (Intel Xeon)."]}}